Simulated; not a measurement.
{"formula": "BaAg2ZnF6", "space_group": "P2_1/c", "property": "lattice thermal conductivity", "of": {"temperature_K": 300}, "method": {"name": "harmonic phonons by finite displacements in r²SCAN", "program": "Our DFT code for the forces and phonopy 4.13 for the interpolation, with our own scripts for the force constants and sums", "known_error": "In our tests of r²SCAN, 11 of 136 crystals with a measured structure had an imaginary mode, and in 7 crystals whose lowest mode was at 20i to 73i cm⁻¹, VASP's lay within 9 cm⁻¹ of it."}, "notes": ["Wavevectors q are in the reciprocal axes of the conventional cell.", "The remaining notes are on the crystal's structure and ground state.", "r²SCAN puts Cu's and Ag's filled d levels too high, so such a compound's gap is typically 1 to 2 eV too narrow, and can close."], "caution": "Some of these results are doubtful; see the notes after them.", "structure": {"cell": {"a": 5.842, "b": 6.276, "c": 10.289, "beta": 125.13}, "sites": [["Ag", "4e", 0.2511, 0.0465, 0.7372], ["Ba", "2a", 0, 0, 0], ["Zn", "2d", 0.5, 0, 0.5], ["F", "4e", 0.1576, 0.1099, 0.2863], ["F", "4e", 0.2487, 0.6525, 0.0383], ["F", "4e", 0.4526, 0.2345, 0.1038]], "relaxed_in": "r²SCAN", "starting_structure": "a calculated one from the Alexandria database"}, "values": {"conductivity_W_per_m_K": null}, "ground_state": {"method": "r²SCAN", "program": "our DFT code", "energy_above_hull_meV_per_atom": 77, "magnetic_order": "none"}, "notes_on_the_results": {"notes": ["No conductivity was calculated, since the Boltzmann equation needs every phonon to be real.", "There are imaginary modes at 4 of the 8 wavevectors that were calculated. The lowest calculated mode is 52i cm⁻¹ at q = (1/2, 0, 0). It has 44% of its kinetic energy on Ba, 39% on F and 17% on Ag. F moves furthest. So the crystal would distort at 0 K, unless zero-point motion prevents it. Heat can make such a structure stable, which harmonic phonons can't show."]}, "run_times": {"this_property": ["Our DFT code, r²SCAN single point, 145 runs: from 8 s (20 atoms, 96 k-points) to 2.4 min (40 atoms, 48 k-points) on 16 vCPUs, summing to 2.0 h.", "Our DFT code, r²SCAN DFPT permittivity and Born charges with their ground state (20 atoms, 60 k-points, further k-points of its own for the field's response): 83 s on 16 vCPUs (Intel Xeon).", "phonopy, phonon spectrum and thermal properties from given force constants (20 atoms): 16 s on 4 vCPUs (Intel Xeon).", "phonopy, phonon density of states from given force constants (20 atoms): 5 s on 4 vCPUs (Intel Xeon).", "Together these used 32 vCPU-hours."]}}